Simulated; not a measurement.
{"formula": "Ti2Pd2AlSb", "space_group": "I-42d", "property": "relaxed structure and formation energy", "method": {"name": "r²SCAN", "program": "dft", "known_error": "On alloys and other crystals with few anions or none in our tests, it missed measured formation enthalpies by 0.05 eV per atom and volumes by 1.5% on average. Its competing phases and elements may have used any of our builds. Put on one zero, their energies agreed within 0.13 meV per atom in nine of ten, but about one magnetic run in fifty ended in another state."}, "notes": ["A learned potential took the relaxation's first steps, and DFT finished it. No distortion of lower symmetry was looked for, except any that an order of spins or orbitals brings, so the crystal may be unstable against one.", "The values with spin–orbit coupling rest on a further run, with no atom moved. All the others leave it out.", "The hull is built from a list of measured and predicted phases of these elements, in the same method. Most of those were relaxed by a learned potential and then loosely by DFT, which in a few left the potential's cell as it was.", "In our tests the cohesive energies of 22 transition metals missed by 0.4 eV per atom on average, and a compound carries its elements' errors in proportion.", "Our list of phases has no other structure of this formula, so none was compared.", "In an intermetallic compound, boride, carbide or silicide of a transition metal, the gap in r²SCAN can be too wide as well as too narrow."], "caution": "Some of these results are doubtful; see the notes after them.", "values": {"formation_energy_eV_per_atom": -0.659, "energy_above_hull_meV_per_atom": 59, "cohesive_energy_eV_per_atom": 4.61, "band_gap_eV": 0.67, "gap_is_direct": true, "least_direct_gap_eV": 0.67, "density_g_per_cm3": 6.78, "volume_Å3_per_atom": 18.68, "magnetic_order": "none", "formation_energy_with_spin_orbit_eV_per_atom": -0.657, "band_gap_with_spin_orbit_eV": 0.64, "least_direct_gap_with_spin_orbit_eV": 0.64, "dimensions_of_bonding": 3, "is_polar": false, "nearest_neighbours_Å": {"Ti–Pd": 2.55, "Pd–Al": 2.59, "Pd–Sb": 2.67}, "neighbours": {"Ti": "4 Pd (2 at 2.55 and 2 at 2.71 Å), 3 Al (1 at 2.97 and 2 at 3.04 Å) and 3 Sb (2 at 3.04 and 1 at 3.10 Å)", "Pd": "4 Ti (2 at 2.55 and 2 at 2.71 Å), 2 Al at 2.59 Å and 2 Sb at 2.67 Å", "Al": "4 Pd at 2.59 Å and 6 Ti (2 at 2.97 and 4 at 3.04 Å)", "Sb": "4 Pd at 2.67 Å and 6 Ti (4 at 3.04 and 2 at 3.10 Å)"}, "lowest_mixture_of_other_formulas": [{"formula": "Pd2TiAl", "space_group": "Fm-3m", "share_of_atoms": 0.325, "formation_energy_eV_per_atom": -0.774, "structure_is_from": "the Materials Project"}, {"formula": "Ti10PdSb5", "space_group": "I422", "share_of_atoms": 0.325, "formation_energy_eV_per_atom": -0.586, "structure_is_by_analogy": true}, {"formula": "Ti3Pd4Sb4", "space_group": "I-42m", "share_of_atoms": 0.179, "formation_energy_eV_per_atom": -0.656, "structure_is_from": "OQMD"}, {"formula": "PdAl", "space_group": "P2_13", "share_of_atoms": 0.171, "formation_energy_eV_per_atom": -0.926, "structure_is_from": "the Materials Project"}], "energy_above_that_mixture_meV_per_atom": 59}, "structure": {"cell": {"a": 6.075, "c": 12.145}, "sites": [["Ti", "8c", 0, 0, 0.2448], ["Pd", "8d", 0.2383, 0.25, 0.125], ["Al", "4a", 0, 0, 0], ["Sb", "4b", 0, 0, 0.5]], "relaxed_in": "r²SCAN", "before_relaxation": {"source": "a calculated one from the Open Quantum Materials Database", "space_group": "I-42d", "cell": {"a": 6.086, "c": 12.168}, "sites": [["Ti", "8c", 0, 0, 0.2454], ["Pd", "8d", 0.2377, 0.25, 0.125], ["Al", "4a", 0, 0, 0], ["Sb", "4b", 0, 0, 0.5]]}}, "notes_on_the_results": {"notes": ["With a gap as narrow as this crystal's, r²SCAN can put the wrong valley lowest, as it does in Ge.", "The formation energy is relative to ω-Ti (lower in r²SCAN than its usual form), fcc Pd (ferromagnetic in r²SCAN, unlike the real metal; the moments lower that metal by about 10 meV per Pd atom), fcc Al and rhombohedral Sb.", "No moments survive from a start with parallel spins.", "The band gap is direct, at Γ. The valence bands are as high at a point near k = (0.1, 0.1, 0), to within 0.01 eV. Here k is in the reciprocal axes of the conventional cell."]}, "run_times": {"relaxation_and_ground_state": ["The learned potential PET-MAD, first guess at the structure, which DFT may not use (12 atoms): 13 s on 4 vCPUs (AMD EPYC).", "r²SCAN single point, 4 runs (12 atoms): from 8 s (75 k-points) to 21 s (75 k-points, spin-polarised) on 4 vCPUs (AMD EPYC), summing to 63 s.", "r²SCAN relaxation (12 atoms, 75 k-points, 6 steps): 19 s on 4 vCPUs (AMD EPYC).", "r²SCAN single point with band energies, 2 runs (12 atoms, 5×5×5 k-mesh): 13 s (bands at 10 k-points) and 33 s (bands at 70 k-points) on 4 vCPUs (AMD EPYC).", "r²SCAN+SOC single point with band energies (12 atoms, 75 k-points, bands at 10 k-points): 10 s on 16 vCPUs (AMD EPYC).", "Together these used 12 vCPU-minutes."]}}